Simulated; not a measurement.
{"formula": "Si2(CN2)N2", "space_group": "Aea2", "property": "Seebeck coefficient against doping and temperature", "of": {"carriers": "holes"}, "method": {"name": "Boltzmann equation at a constant relaxation time, on HSE06's bands with spin–orbit coupling, as our own script fitted them to its levels and r²SCAN's", "program": "The DFT code and BoltzTraP2 26.3.1"}, "notes": ["BoltzTraP2 interpolated the bands from 328 k-points that symmetry leaves distinct, and misses further points near the edges by about 1 meV.", "Each mass is that of one parabolic band with as many holes and the same conductivity or Seebeck coefficient.", "The values without an axis are for grains of all orientations side by side.", "While one sign of carrier conducts, the coefficient depends on how the relaxation time changes with energy, and not on its length. The second set of values has scattering in proportion to the density of states, which in doped crystals missed measurements by more, nearly always falling short, and sometimes had the wrong sign.", "Doping only moves the Fermi level in the static crystal's bands, which is crude at 10²¹ per cm³. Phonon drag and polarons are left out, and whether the crystal can be so doped or so heated isn't calculated.", "The remaining notes are on the crystal's structure and ground state.", "The gap in r²SCAN is typically 20 to 30% too narrow, by our tests."], "caution": "Some of these results are doubtful; see the notes after them.", "values": {"net_doping_per_cm3": [1e+18, 1e+19, 1e+20, 1e+21], "seebeck_coefficient_microvolt_per_K": {"300 K": [704, 506, 313, 149], "600 K": [812, 614, 417, 227], "900 K": [854, 656, 458, 262]}, "seebeck_coefficient_with_scattering_by_density_of_states_microvolt_per_K": {"300 K": [603, 406, 215, 62], "600 K": [741, 543, 347, 173], "900 K": [820, 622, 424, 238]}, "seebeck_coefficient_by_axis_microvolt_per_K": {"a": {"300 K": [693, 496, 302, 140], "600 K": [820, 622, 425, 238], "900 K": [862, 664, 466, 270]}, "b": {"300 K": [706, 509, 315, 150], "600 K": [808, 610, 413, 221], "900 K": [852, 653, 455, 259]}, "c": {"300 K": [709, 511, 319, 157], "600 K": [816, 618, 420, 229], "900 K": [853, 655, 457, 260]}}, "conductivity_over_relaxation_time_1e18_per_ohm_m_s": {"300 K": [0.0094, 0.093, 0.91, 7.4], "600 K": [0.0061, 0.061, 0.6, 5.5], "900 K": [0.005, 0.049, 0.49, 4.7]}, "conductivity_over_relaxation_time_by_axis_1e18_per_ohm_m_s": {"a": {"300 K": [0.0067, 0.067, 0.64, 4.9], "600 K": [0.0043, 0.042, 0.42, 3.9], "900 K": [0.0036, 0.036, 0.36, 3.5]}, "b": {"300 K": [0.017, 0.17, 1.7, 14], "600 K": [0.011, 0.11, 1.1, 10], "900 K": [0.0089, 0.089, 0.88, 8.4]}, "c": {"300 K": [0.0042, 0.042, 0.41, 3.4], "600 K": [0.0029, 0.029, 0.28, 2.6], "900 K": [0.0023, 0.023, 0.23, 2.2]}}, "fermi_level_below_the_valence_band_top_eV": {"300 K": [-0.14, -0.08, -0.02, 0.05], "600 K": [-0.36, -0.24, -0.12, 0.0], "900 K": [-0.6, -0.42, -0.24, -0.06]}, "conductivity_mass_in_electron_masses": {"300 K": [3.0, 3.0, 3.1, 3.8], "600 K": [4.6, 4.6, 4.7, 5.1], "900 K": [5.7, 5.7, 5.7, 6.0]}, "seebeck_mass_in_electron_masses": {"300 K": [5.1, 5.1, 5.2, 6.0], "600 K": [5.9, 5.9, 5.9, 6.0], "900 K": [5.5, 5.5, 5.5, 5.4]}, "highest_power_factor_over_relaxation_time_1e10_W_per_m_K2_s": {"300 K": 16, "600 K": 28, "900 K": 32}, "doping_at_that_power_factor_per_cm3": {"300 K": 1e+21, "600 K": 1e+21, "900 K": 1e+21}, "seebeck_coefficient_at_that_power_factor_microvolt_per_K": {"300 K": 149, "600 K": 227, "900 K": 262}, "gap_of_these_bands_eV": 5.77}, "structure": {"cell": {"a": 5.469, "b": 13.925, "c": 4.85}, "sites": [["Si", "8b", 0.0971, 0.2023, 0], ["C", "4a", 0, 0, 0.0489], ["N", "8b", 0.0286, 0.0856, 0.0551], ["N", "8b", 0.1257, 0.2281, 0.6543]], "relaxed_in": "r²SCAN", "starting_structure": "a calculated one from the Materials Project"}, "ground_state": {"method": "r²SCAN", "program": "dft", "energy_above_hull_meV_per_atom": 85, "magnetic_order": "none"}, "notes_on_the_results": {"notes": ["The bands are r²SCAN's, corrected by a fit to HSE06's own levels at 54 k-points. Near the edges the fit misses a point that is left out of it by about 2 meV, on average.", "The bands have a gap of 5.77 eV, against a gap of 4.93 eV in r²SCAN with spin–orbit coupling.", "Within 0.3 eV of their top, the valence bands have maxima at a point near k = (0.31, 1, 0) (2 valleys), at Γ (one valley, 0.05 eV lower), at the zone-boundary point k = (0.5, 1, 0) (one valley, with one spin, 0.10 eV lower) and at the zone-boundary point k = (0, 0.5, 0.5) (2 valleys, 0.13 eV lower). Here k is in the reciprocal axes of the conventional cell. Valleys with a barrier of under 15 meV between them count as one. Where the coupling parts the spins, a valley that is named for a point may lie beside it.", "The highest power factor is sought among the dopings of 10¹⁷ to 10²¹ per cm³ that give the coefficient the carriers' own sign, and leave the Fermi level within 0.5 eV of the gap. At 300, 600 and 900 K it is still rising at one of those limits."], "on_the_method": {"known_error": "In our only tests with gaps over 1 eV in r²SCAN, on three oxides and TiCoSb, whose gaps reach 2.2 eV, it fell short of all 14 measured coefficients, typically by a third."}}, "run_times": {"this_property": ["r²SCAN+SOC single point with band energies, 7 runs (14 atoms, 75 k-points): from 10 s (bands at 12 k-points) to 36 s (bands at 101 k-points) on 16 vCPUs (AMD EPYC), summing to 2.7 min.", "Gaussian-process model of a hybrid's correction to the bands, 3 runs: 3 to 4 s each on 4 vCPUs, summing to 10 s.", "HSE06+SOC single point with band energies, 2 runs (14 atoms, 36 k-points, light settings): 2.5 min (bands at 19 k-points) and 2.8 min (bands at 23 k-points) on 16 vCPUs (AMD EPYC).", "BoltzTraP2, band interpolation and Boltzmann transport (14 atoms, 18 bands, 328 irreducible k-points): 9 s on 4 vCPUs (Intel Xeon).", "BoltzTraP2, band interpolation and search for valleys (14 atoms, 18 bands, 328 irreducible k-points): 4 s on 4 vCPUs (Intel Xeon).", "Together these used 2.1 vCPU-hours."]}}